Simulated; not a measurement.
{"formula": "MgCrV(PO4)2F2", "space_group": "P-1", "property": "a calculation that gave no result", "of": {"calculation": "a core-hole calculation", "settings": {"element": "V", "functional": "hse06"}}, "method": {"name": "a core-hole calculation in HSE06, for the crystal as relaxed in r²SCAN+U (U = 1 eV on Cr and 1 eV on V)", "program": "dft"}, "notes": ["The remaining notes are on the crystal's structure and ground state.", "In our tests on oxides, the gap in r²SCAN with a U missed measured ones by 0.5 eV on average, and was about as often too wide as too narrow.", "r²SCAN+U can choose the wrong magnetic order, or give one to a crystal that really has none."], "structure": {"cell": {"a": 5.087, "b": 5.384, "c": 7.277, "alpha": 110.87, "beta": 108.65, "gamma": 91.8}, "sites": [["Mg", "1a", 0, 0, 0], ["Cr", "1c", 0, 0.5, 0], ["V", "1f", 0.5, 0, 0.5], ["P", "2i", 0.3834, 0.6038, 0.7453], ["O", "2i", 0.1791, 0.6812, 0.8688], ["O", "2i", 0.3095, 0.3103, 0.0897], ["O", "2i", 0.3231, 0.3014, 0.6261], ["O", "2i", 0.3466, 0.769, 0.6112], ["F", "2i", 0.1443, 0.8538, 0.2311]], "relaxed_in": "r²SCAN+U (U = 1 eV on Cr and 1 eV on V)", "starting_structure": "a calculated one from the Materials Project"}, "ground_state": {"method": "r²SCAN+U", "program": "dft", "energy_above_hull_meV_per_atom": 39, "magnetic_order": "antiferromagnetic"}, "notes_on_the_results": {"notes": ["The supercell needed more memory than a run is given here."]}, "run_times": {"this_calculation": ["HSE06 single point (30 atoms, 32 k-points, spin-polarised): 11 min on 16 vCPUs (AMD EPYC).", "PBEsol+U DFPT permittivity and Born charges with their ground state (30 atoms, 64 k-points, further k-points of its own for the field's response, spin-polarised): 2.1 min on 16 vCPUs (AMD EPYC).", "pydefect, image-charge correction: 2 s on 4 vCPUs (AMD EPYC).", "HSE06 ΔSCF core-level binding energy from a ground state and a core-hole run, out of memory (120 atoms, 8 k-points, spin-polarised): 21 s on 32 vCPUs (Intel Xeon).", "Together these used 3.7 vCPU-hours."]}}